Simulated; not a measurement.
{"material": "amorphous Si₆₂Zr₂₁Ca₁₂Zn₅ oxide", "family": "silicate glasses and oxynitrides", "design": {"base": "Si", "second": "Zn", "second_percent": 5, "third": "Ca", "third_percent": 12, "fourth": "Zr", "fourth_percent": 21, "nitrogen": 0}, "nominal_atomic_percent": {"Ca": 4.24, "O": 64.66, "Si": 21.91, "Zn": 1.77, "Zr": 7.42}, "method": "One cell of this glass, which learned potentials quenched from the melt and DFT then relaxed. One cell's values scatter about the glass's. Springs kept the hot anions from pairing. So fast a quench leaves more disorder than a real glass has, and the composition may really crystallise or unmix. VASP then calculated the cells in r²SCAN+rVV10 at one k-point, without spin. A cell counts as relaxed if no force is over 0.15 eV/Å. A learned potential proposes how the ions follow a strain or a field, and directions in which it slides are pinned. That can leave one cell's modulus a fifth too high. The moduli are Voigt's averages, an upper bound. Neighbours are counted within 1.32 times the cation's usual distance to its three nearest anions, and their means are over the cations. The mean bond length averages each kind of bond's median. The formation energy is from the elements' crystals and molecules, whose runs had their own cutoff and k-meshes, with no correction. The electrons' responses are plain r²SCAN's. The spectrum is of independent electrons on a finer mesh, with the empty bands raised by HSE06's shift. Tauc's line is fitted where α is 30,000 to 200,000 per cm, and no gap is given where it ends well below the cells' lowest transitions. The index is at 633 nm, from ε∞ in a finite field, with that spectrum's dispersion.", "check_against_measurements": {"summary": "Against measurements on dense films and bulk glasses of oxides and oxynitrides, this method's mean error, and its root-mean-square error in a change, were: density 1% low and 5% (45 cases); Young's modulus 18% low and 21% (29 cases); index 1% high and 3% (34 cases); dielectric constant κ 3% low and 37% (76 cases); Tauc gap 13% low and 23% (31 cases, and 1 with no value). Over amorphous materials of all sorts, they were 1% high and 2% for 50 bond lengths, and 1% high and 13% for 53 coordination numbers. No formation energy or thermal conductivity was compared.", "properties": {"density": {"bar": "met", "least_change_taken_as_resolved": "12%"}, "Young's modulus": {"bar": "missed, with an error in a change of 21% (23% among films), against a bar of 11% and 64% for predicting no change", "least_change_taken_as_resolved": "26%"}, "refractive index": {"bar": "missed, with an error in a change of 4.1% among films, against a bar of 3.5% and 19% for predicting no change", "least_change_taken_as_resolved": "7%"}, "dielectric constant κ": {"bar": "missed, with an error in a change of 37% (45% among films), against a bar of 15% and 90% for predicting no change", "least_change_taken_as_resolved": "45%"}, "Tauc gap": {"bar": "missed, with an error in a change of 23%, against a bar of 9% and 39% for predicting no change", "least_change_taken_as_resolved": "26%"}, "mean bond length": {"bar": "missed, with an error in a change of 2.7% among films, against a bar of 2% and 22% for predicting no change", "least_change_taken_as_resolved": "4%"}, "mean coordination number": {"bar": "missed, with an error in a change of 13% (15% among films), against a bar of 10% and 69% for predicting no change", "least_change_taken_as_resolved": "17%"}}}, "atoms_in_the_cell": {"Ca": 4, "O": 66, "Si": 22, "Zn": 2, "Zr": 8}, "density_g_per_cm3": 3.322, "youngs_modulus_gpa": 78.888, "mean_coordination": 4.778, "mean_bond_length_angstrom": 1.908, "formation_energy_ev_per_atom": -3.101, "bulk_modulus_gpa": 44.586, "shear_modulus_gpa": 32.73, "failures": [], "structure_from_the_learned_potential": {"cubic_cell_side_angstrom": 11.117, "positions_angstrom": {"Ca": [[1.064, 6.849, 5.924], [10.568, 9.504, 4.643], [2.659, 0.285, 3.499], [5.891, 3.889, 6.199]], "O": [[8.966, 11.083, 9.711], [6.799, 7.096, 1.778], [0.72, 8.568, 8.521], [0.503, 0.741, 4.275], [7.803, 3.258, 5.014], [4.017, 8.238, 1.143], [2.845, 9.955, 8.141], [8.91, 10.89, 3.797], [6.95, 6.061, 9.063], [5.229, 5.685, 10.994], [4.828, 9.583, 5.629], [1.961, 1.741, 7.166], [7.69, 6.583, 6.446], [0.14, 5.118, 2.119], [1.338, 3.0, 3.255], [1.961, 5.553, 3.978], [9.429, 5.374, 4.819], [8.358, 7.647, 3.994], [0.15, 10.782, 7.709], [4.553, 2.383, 7.588], [3.829, 7.159, 5.78], [6.594, 0.742, 10.908], [0.125, 7.427, 3.784], [4.522, 9.342, 10.208], [10.029, 7.708, 6.067], [9.058, 5.069, 7.96], [8.213, 4.512, 2.638], [5.278, 10.822, 8.268], [1.964, 9.352, 10.91], [0.497, 5.368, 8.234], [5.804, 3.622, 9.657], [5.839, 7.721, 4.117], [1.851, 7.1, 1.868], [8.754, 10.903, 1.104], [4.137, 1.838, 10.727], [7.053, 1.127, 2.552], [4.244, 5.997, 2.469], [7.271, 1.539, 8.06], [2.642, 4.574, 9.649], [8.211, 10.073, 7.377], [3.416, 3.386, 5.49], [3.654, 10.849, 1.265], [9.871, 2.871, 3.498], [10.518, 8.814, 10.588], [6.639, 0.484, 5.721], [8.821, 7.703, 8.681], [5.376, 3.395, 1.34], [7.076, 9.514, 2.516], [0.094, 3.003, 5.634], [9.172, 1.108, 6.333], [8.698, 2.224, 0.056], [0.123, 2.879, 0.892], [5.017, 5.435, 7.394], [10.109, 4.84, 10.371], [7.552, 4.793, 0.24], [4.816, 8.087, 8.033], [5.502, 4.385, 3.897], [2.582, 4.105, 1.398], [1.442, 6.849, 10.263], [3.383, 8.396, 3.604], [3.789, 2.142, 2.874], [2.644, 6.599, 7.896], [3.868, 0.829, 5.603], [1.402, 9.177, 5.984], [10.539, 2.956, 8.547], [5.005, 11.073, 3.534]], "Si": [[3.461, 9.583, 0.32], [8.255, 0.681, 10.956], [3.372, 2.114, 6.528], [7.058, 8.027, 3.107], [10.319, 4.529, 8.814], [6.498, 4.987, 10.154], [0.172, 2.309, 4.192], [4.369, 9.555, 8.546], [8.902, 6.853, 5.343], [8.832, 4.056, 4.093], [1.382, 9.691, 7.484], [4.191, 6.741, 7.331], [0.912, 6.333, 2.973], [1.826, 5.812, 9.07], [3.358, 7.331, 2.348], [0.862, 8.366, 10.196], [1.058, 3.753, 1.803], [8.15, 6.423, 8.024], [7.971, 10.882, 2.503], [7.815, 0.45, 6.999], [5.186, 11.094, 5.122], [4.487, 8.248, 4.804]], "Zn": [[8.23, 1.439, 4.531], [5.582, 7.538, 0.263]], "Zr": [[11.052, 1.723, 7.145], [3.944, 3.772, 10.918], [5.598, 1.498, 9.15], [9.658, 9.487, 8.757], [3.508, 4.068, 3.587], [5.15, 1.257, 1.718], [6.23, 5.021, 2.112], [9.399, 3.844, 0.799]]}}, "structure_relaxed_by_dft": {"cubic_cell_side_angstrom": 11.044, "positions_angstrom": {"Ca": [[1.028, 6.774, 5.893], [10.521, 9.508, 4.665], [2.642, 0.174, 3.5], [5.873, 3.78, 6.19]], "O": [[9.0, 0.03, 9.592], [6.746, 7.05, 1.717], [0.757, 8.478, 8.434], [0.523, 0.741, 4.296], [7.78, 3.265, 5.043], [4.022, 8.159, 1.134], [2.865, 9.905, 8.096], [8.876, 10.815, 3.772], [6.852, 6.117, 9.065], [5.118, 5.64, 10.921], [4.794, 9.503, 5.627], [1.926, 1.686, 7.183], [7.607, 6.607, 6.394], [0.099, 5.098, 2.102], [1.317, 2.997, 3.233], [1.905, 5.524, 3.966], [9.403, 5.39, 4.832], [8.311, 7.629, 3.942], [0.156, 10.666, 7.596], [4.506, 2.337, 7.578], [3.855, 7.046, 5.715], [6.606, 0.687, 10.83], [0.094, 7.431, 3.753], [4.549, 9.268, 10.141], [9.956, 7.74, 6.067], [8.885, 5.009, 7.908], [8.15, 4.532, 2.665], [5.322, 10.718, 8.186], [1.98, 9.254, 10.805], [0.425, 5.342, 8.132], [5.771, 3.585, 9.595], [5.804, 7.709, 4.031], [1.827, 7.053, 1.84], [8.802, 10.901, 1.082], [4.128, 1.785, 10.668], [7.049, 1.156, 2.536], [4.202, 5.938, 2.507], [7.246, 1.584, 8.001], [2.552, 4.441, 9.534], [8.118, 9.987, 7.338], [3.336, 3.36, 5.497], [3.635, 10.762, 1.265], [9.809, 2.871, 3.501], [10.453, 8.744, 10.494], [6.593, 0.508, 5.692], [8.78, 7.641, 8.634], [5.305, 3.367, 1.352], [7.064, 9.48, 2.403], [0.105, 3.008, 5.643], [9.126, 1.072, 6.275], [8.626, 2.284, 0.012], [0.093, 2.878, 0.853], [5.026, 5.342, 7.38], [10.006, 4.898, 10.299], [7.454, 4.782, 0.268], [4.785, 7.986, 7.986], [5.464, 4.303, 3.907], [2.557, 4.088, 1.381], [1.435, 6.75, 10.18], [3.333, 8.357, 3.585], [3.732, 2.089, 2.891], [2.628, 6.486, 7.809], [3.823, 0.81, 5.58], [1.48, 9.099, 5.905], [10.415, 2.936, 8.538], [5.004, 10.978, 3.518]], "Si": [[3.463, 9.498, 0.319], [8.271, 0.718, 10.847], [3.321, 2.083, 6.522], [7.028, 8.003, 3.021], [10.178, 4.512, 8.749], [6.412, 4.972, 10.095], [0.18, 2.308, 4.198], [4.386, 9.473, 8.473], [8.842, 6.876, 5.313], [8.79, 4.071, 4.109], [1.424, 9.61, 7.408], [4.182, 6.636, 7.272], [0.871, 6.318, 2.957], [1.778, 5.717, 8.972], [3.334, 7.277, 2.332], [0.868, 8.272, 10.112], [1.033, 3.735, 1.776], [8.037, 6.407, 7.975], [7.973, 10.835, 2.453], [7.761, 0.453, 6.962], [5.151, 11.012, 5.113], [4.46, 8.186, 4.764]], "Zn": [[8.151, 1.451, 4.472], [5.6, 7.529, 0.132]], "Zr": [[10.954, 1.702, 7.138], [3.884, 3.726, 10.828], [5.585, 1.465, 9.114], [9.623, 9.42, 8.654], [3.463, 4.018, 3.59], [5.118, 1.246, 1.729], [6.161, 4.999, 2.129], [9.32, 3.891, 0.807]]}}, "run_times": ["melt and quench on the learned potential PET-MAD-S 1.6 (with VASP's single points, to correct its pressure), 6 runs (99 to 102 atoms): 3,198 to 3,706 s each on 4 vCPUs (Intel Xeon).", "r²SCAN+rVV10 relaxation in VASP, 6 runs (99 to 102 atoms): 695 to 1,819 s each on 16 vCPUs (AMD EPYC, Intel Xeon).", "r²SCAN response to a field in VASP, 4 runs (99 to 102 atoms): 1,129 to 2,164 s each on 16 vCPUs (AMD EPYC, Intel Xeon).", "r²SCAN+rVV10 force constants in VASP, 4 runs (99 to 102 atoms): 987 to 1,347 s each on 16 vCPUs (AMD EPYC, Intel Xeon).", "r²SCAN+rVV10 elastic constants in VASP, 6 runs (99 to 102 atoms): 1,744 to 3,118 s each on 16 vCPUs (AMD EPYC, Intel Xeon).", "HSE06 levels in VASP, 4 runs (99 to 102 atoms): 153 to 242 s each on 16 vCPUs (AMD EPYC, Intel Xeon).", "r²SCAN optical spectrum in VASP, 4 runs (99 to 102 atoms): 467 to 782 s each on 16 vCPUs (AMD EPYC, Intel Xeon).", "r²SCAN response to a field in VASP (again, by damped steps, as the Born charges had missed their sum rule) (102 atoms): 2,904 s on 16 vCPUs (AMD EPYC)."]}